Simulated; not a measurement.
{"formula": "U4Al7Si5", "space_group": "I4/mmm", "property": "orbital make-up of the electronic states", "method": {"name": "r²SCAN, with Löwdin's projections of the states", "program": "our DFT code", "known_error": "In our tests on 61 crystals, our DFT code and VASP agreed within 0.05 eV on a centre and 1 point on a share nine times in ten, but another choice of orbitals often changes a share by 10 to 60% of itself, and typically moves a centre by 0.1 eV, or by 0.3 for an early metal's d and 0.7 for a metal's p."}, "notes": ["Our DFT code projects the states on free atoms' orbitals, made orthogonal by Löwdin's method, and our own script averages over energy, so counts and shares are approximate.", "A shell's centre is the mean energy of the middle 80% of its filled states, over all its element's atoms, and its marks are the means around their 10% and 90% points. Its count includes its share of the bonds, so a formally empty shell has one too.", "Energies are from the Fermi level, and states are counted down to −12 eV, or −17 for U 6d, Al 3p and Si 3p. A shell may have gaps between its marks, so its centre is a mean and needn't be a level. Weight in a distant band can pull a mark far out, and the centre too.", "In reality the 5f states of U are much changed by spin–orbit coupling and by correlation, which are left out, so their figures are only a rough guide.", "Densities of states are of both spins, and are converged to about 5%, except beside narrow peaks and in dips. Those at the Fermi level are averaged over about 0.1 eV, so beside a steep edge they take in its tail.", "The rest of the states lies in shells that aren't named, such as most elements' outer s, or in no orbital, as between the atoms. Most metals' empty p shells aren't projected on, so their neighbours' counts and shares take in part of that weight.", "The d shell of U is wide enough to take in part of the neighbours' states, so its weight in the filled states and at the Fermi level can be too high.", "The remaining notes are on the crystal's structure and ground state.", "A partly filled 5f shell has several states in r²SCAN, and a calculation can end in one that is up to 0.1 eV per atom above the lowest, with another gap and another ranking of the magnetic orders. In our tests, r²SCAN's volumes for metals with moments on uranium ran from 4% too small to 7% too large.", "DFT can miss strong correlation in the 5f bands of uranium, so the real states at the Fermi level may be quite different.", "r²SCAN can give a metal moments that are too large, or that the real one lacks, and can choose the wrong order."], "caution": "The crystal's structure or ground state is in some doubt; see the notes after the results.", "structure": {"cell": {"a": 8.375, "c": 16.698}, "sites": [["U", "16m", 0.2442, 0.2442, 0.1169], ["Al", "4e", 0, 0, 0.3751], ["Al", "8g", 0, 0.5, 0.1267], ["Al", "16n", 0, 0.2465, 0.2533], ["Si", "4e", 0, 0, 0.144], ["Si", "8i", 0.2848, 0, 0], ["Si", "8j", 0.2359, 0.5, 0]], "relaxed_in": "r²SCAN", "starting_structure": "a measured one from the Crystallography Open Database"}, "values": {"filled_shells": {"U 6d": {"electrons_per_atom": 3.4, "centre_eV": -3.46, "lower_mark_eV": -7.4, "upper_mark_eV": -1.0}, "U 5f": {"electrons_per_atom": 3.0, "centre_eV": -0.95, "lower_mark_eV": -2.4, "upper_mark_eV": -0.3}, "Al 3p": {"electrons_per_atom": 1.8, "centre_eV": -3.35, "lower_mark_eV": -7.9, "upper_mark_eV": -0.9}, "Si 3p": {"electrons_per_atom": 2.4, "centre_eV": -3.25, "lower_mark_eV": -7.1, "upper_mark_eV": -1.0}}, "states_at_the_fermi_level_per_eV_per_atom": 0.61, "mean_states_per_eV_per_atom_in_ranges_from_the_fermi_level": {"−1.5 to 0 eV": 0.72, "−0.3 to 0 eV": 0.45, "0 to 0.3 eV": 0.83, "0 to 1.5 eV": 1.23}, "shares_at_the_fermi_level_percent": {"U 5f": 57, "U 6d": 15, "Al 3p": 12, "Si 3p": 10, "the rest": 6}, "states_at_the_fermi_level_per_eV_per_atom_of_its_element": {"U 6d": 0.36, "U 5f": 1.4, "Al 3p": 0.17, "Si 3p": 0.2}}, "ground_state": {"method": "r²SCAN", "program": "our DFT code", "energy_above_hull_meV_per_atom": 3, "magnetic_order": "antiferromagnetic"}, "notes_on_the_results": {"notes": ["Within 1.5 eV of the Fermi level the density of states, per eV and atom and averaged over about 0.1 eV, is highest (1.64) at +1.25 eV. Within 1.5 eV of the Fermi level it is lowest (0.37) at −0.25 eV.", "The remaining notes are on the crystal's structure and ground state.", "The ground state's moments on uranium are the spins alone, without the orbital moments that spin–orbit coupling brings. The real moments on uranium, and their order, may be quite different, and in many such metals they vanish."]}, "run_times": {"this_property": ["Our DFT code, r²SCAN single point with density of states (32 atoms, 5×5×5 k-mesh, 9×9×9 k-mesh for the density of states, spin-polarised): 4.5 min on 16 vCPUs (AMD EPYC)."]}}